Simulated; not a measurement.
{"formula": "BaCu2Te2", "space_group": "Fddd", "property": "refractive index and optical absorption", "method": {"name": "r²SCAN+rVV10 by independent particles, moved to HSE06's gap, without excitons, local fields, phonons or spin–orbit coupling", "program": "dft", "known_error": "In our tests on 54 crystals with direct gaps over 1.2 eV, it missed the refractive index measured below the gap by 3% on average, while Abbe numbers were about a quarter too high, and absorption near the edge was often only half the measured."}, "notes": ["If p, d or f levels of Te form a band edge, spin–orbit coupling mixes them, which can brighten a weak or forbidden transition, though not one that parity forbids, and can shrink the spread between polarisations.", "The onsets share the error of HSE06's gap. In our tests on 80 compounds of Cu or Ag, HSE06 missed the measured gap by 0.35 eV on average, and was usually too narrow.", "The remaining notes are on the crystal's structure and ground state.", "r²SCAN+rVV10 puts Cu's and Ag's filled d levels too high, so such a compound's gap is typically 0.6 to 1.1 eV too narrow, and can close.", "With spin–orbit coupling a gap in r²SCAN+rVV10 is usually too narrow, so it needn't be nearer the real one than the gap without."], "caution": "Some of these results are doubtful; see the notes after them.", "values": {"refractive_index_at_long_wavelengths": 3.09, "electronic_permittivity": 9.52, "refractive_index_at_589_nm": 3.95, "refractive_index_at_589_nm_by_polarisation": {"along a": 3.83, "along b": 3.74, "along c": 4.28}, "birefringence_at_long_wavelengths": 0.261, "birefringence_at_589_nm": 0.545, "abbe_number": null, "onset_of_direct_absorption_at_1_per_μm_eV": 1.77, "onset_above_band_gap_eV": 0.38, "onset_of_direct_absorption_at_10_per_μm_eV": 2.14, "direct_absorption_at_589_nm_per_μm": 9.2, "efficiency_of_an_ideal_solar_cell_0.5_μm_thick_by_direct_absorption_percent": 21.0}, "structure": {"origin_choice": 2, "cell": {"a": 8.421, "b": 11.097, "c": 11.484}, "sites": [["Ba", "8a", 0.125, 0.125, 0.125], ["Cu", "16f", 0.125, 0.5107, 0.125], ["Te", "16g", 0.125, 0.125, 0.4227]], "relaxed_in": "r²SCAN+rVV10", "starting_structure": "a calculated one from the Alexandria database"}, "ground_state": {"method": "r²SCAN+rVV10", "program": "dft", "energy_above_hull_meV_per_atom": 93, "magnetic_order": "none"}, "notes_on_the_results": {"notes": ["Every transition is moved up by 0.44 eV, which makes the least direct gap 1.39 eV, as in HSE06. That is also its band gap.", "The transition across r²SCAN+rVV10's least direct gap, at Γ, is forbidden or nearly so: its Kane energy 2|p|²/m is under 0.01 eV. The first transition at that point whose mean Kane energy is 1 eV or more lies 0.37 eV higher.", "Direct absorption that is under 1 per μm, but can still matter in a thick piece, begins at the least direct gap of 1.39 eV.", "Some polarisation reaches 1 per μm at 1.73 eV, and at 1.93 eV all of them do, a spread of 0.20 eV. By axis, it is first reached at 1.84 eV along a, 1.93 eV along b and 1.73 eV along c.", "Up to 8 eV, the mean ε₂, smoothed by 0.1 eV, has peaks of 13 at 3.5 eV and 8.7 at 6.5 eV.", "Light of 589 nm lies above the direct gap, so the index there is the real part of a complex one, which we haven't tested and which can change fast with the wavelength. The mean index doesn't rise from 656 nm to 486, where it is 3.78 and 3.61, so it has no Abbe number.", "Sunlight (AM1.5G) offers 33.5 mA/cm² above the band gap of 1.39 eV, of which a film 500 nm thick on a mirror, with no reflection at its front, absorbs 21.2. With only the radiative loss of a perfect absorber with that gap, a film's efficiency would be 21.0%.", "Spin–orbit coupling, which is left out, narrows the least direct gap by 0.14 eV, and may move the onsets by as much.", "The remaining notes are on the crystal's structure and ground state.", "Another structure of this formula, one from the Materials Project in space group Pnma, lies 77 meV per atom below the crystal."]}, "run_times": {"this_property": ["HSE06 single point with band energies (10 atoms, 4×4×4 k-mesh, bands at 3 k-points): 69 s on 16 vCPUs (Intel Xeon).", "HSE06 single point (10 atoms, 4×4×4 k-mesh): 33 s on 16 vCPUs (Intel Xeon).", "r²SCAN+rVV10 single point with independent-particle optics (10 atoms, 5×5×5 k-mesh, 139 bands, k·p interpolation between the k-points): 2.9 min on 4 vCPUs (Intel Xeon).", "r²SCAN+rVV10 single point with independent-particle optics (10 atoms, 5×5×5 k-mesh, 1 k-point for the optics, 26 empty bands): 78 s on 4 vCPUs (Intel Xeon).", "Together these used 44 vCPU-minutes."]}}